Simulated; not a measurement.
{"molecule": "GaMe3(NMe3)", "what": "The cross section and rate for the ionisation of trimethyl(trimethylamine)gallium by electrons, with its polarisability, in the gas", "formula": "C6H18GaN", "ligands": {"Me": "methyl", "NMe3": "trimethylamine"}, "about": "Each species is calculated as one molecule in vacuum, in its lowest form found. Molecules are chosen to fill series, and some have never been made.", "series": ["The ions of MMe3(NMe3), in the gas", "The ions of Ga(NMe3)X3, in the gas", "The ions of GaMe3L (L neutral), in the gas", "The ions of GaMeₙ(NMe3), in the gas"], "method": {"structure": "The lowest form found of the neutral, a singlet, from starts that the learned potential OrbMol-v2 proposed. It was relaxed in ωB97X-D3(BJ), in PySCF.", "cross_section": "The binary-encounter-Bethe (BEB) model of Kim and Rudd (Phys. Rev. A 50, 3954), a formula with no fitted constant, on the binding and kinetic energies of Hartree–Fock orbitals from PySCF 2.15.1. Those are in def2-TZVP. The level with the largest share (100%) of the orbital that ωB97X-D3(BJ)'s ion lacks is moved to ωB97M-V's vertical ionisation energy, as is any that lies above that, and the others keep Hartree–Fock's energies, which are often too deep. The rates depend strongly on those levels, so they're rougher than the peak. It's the total over all the ions that a collision gives, but leaves out excitation followed by autoionisation. Orbitals of like energies are listed together. Atoms beyond Ne have that basis uncontracted, and SBKJC core potentials, after Huo and Kim (Chem. Phys. Lett. 319, 576). Ionisation from those cores is left out.", "on_G₀W₀'s_levels": "The same sum, on ωB97X-D3(BJ)'s orbitals in that basis, with their binding energies from PySCF's G₀W₀ (density-fitted, by analytic continuation), and with no level moved. Each estimates a band of the photoelectron spectrum, without spin–orbit coupling, though beyond about 20 eV a real band often breaks up into satellites. Levels that DFT puts deeper than 40 eV only keep DFT's energies, and are marked so. A level's make-up is Löwdin's, in the free atoms' orbitals.", "dipole_and_polarisability": "ωB97M-V without its VV10 term, in PySCF, with all electrons in x2c-TZVPPall and diffuse functions. The polarisability is the electronic part alone, from the dipole in small static fields."}, "checks_against_measurements": ["On 13 measured peak cross sections of main-group molecules (etchants, CO2 and halides of Si, Ga, Ge and Sn), BEB on Hartree–Fock's levels is off by a mean of 1.54 Å² (20.6%), and it misses the limits that were set beforehand (20% in values, 50% in their differences, and 85% of those with the right sign). Its mean signed error is -9.8%, and its largest is 3.71 Å². Its differences between related molecules are 38% off, and 10 of the 11 that are clearly not zero have the right sign. On those 13, BEB on G₀W₀'s levels is off by 22.7%, and misses the limits too. On 7 more (alcohols, oxides of nitrogen and C2H2), which are too few to judge, the two are off by 12.5% and 20.6%, or 16.1% and 19.5% with a rough value for SiMe4.", "The rates, and the cross sections away from the peak, aren't checked.", "On 240 measured photoelectron bands up to 20 eV, of 50 small closed-shell molecules with no metal (matched in order), G₀W₀ is off by a mean of 0.24 eV (1.6%) and at most 1.0 eV, which passes the limit of 3% that was set beforehand. On 58 measured first bands of closed shells, many with heavy atoms, G₀W₀ is off by a mean of 0.15 eV (1.3%) and at most 0.5 eV, which passes the limit of 3% that was set beforehand. Radicals' aren't checked.", "On 16 measured polarisabilities (of hydrides, halides, three metallocenes and OsO4), ωB97M-V is off by a mean of 0.31 Å³ (3.6%), which passes the limit of 6% that was set beforehand, as do its trends. It had no case like this one, so this counts as unchecked."], "vertical_ionisation_energy_eV": {"ωB97M-V": 8.73, "PBE0-D3(BJ)": 8.46, "r²SCAN-D4": 8.32, "B2GP-PLYP-D3(BJ)": 8.65}, "Hartree–Fock_orbitals_[binding_eV,kinetic_eV,electrons]": [[9.6, 34.8, 4, "moved to the ionisation energy"], [11.2, 43.7, 2], [13.6, 27.0, 8], [14.0, 25.5, 4], [14.3, 24.7, 2], [14.6, 34.3, 4], [14.9, 29.1, 2], [15.8, 27.6, 4], [18.0, 31.2, 4], [18.9, 28.1, 2], [23.0, 39.5, 2], [23.9, 38.3, 4], [24.5, 33.4, 2], [26.7, 37.4, 4], [30.0, 346.6, 10], [34.7, 47.8, 2], [121.1, 166.7, 6], [177.1, 88.6, 2], [305.3, 435.9, 12], [424.9, 601.9, 2]], "BEB_cross_section_Å²": {"10 eV": 0.443, "12 eV": 1.21, "15 eV": 2.93, "20 eV": 7.84, "30 eV": 15.1, "50 eV": 21.3, "70 eV": 22.7, "100 eV": 22.1, "200 eV": 17.7, "500 eV": 10.5, "1000 eV": 6.46}, "its_peak": {"eV": 75, "Å²": 22.7}, "BEB_rate_coefficient_for_Maxwellian_electrons_m³_per_s": {"kT = 2 eV": {"value": 6.5e-16, "with_the_methods'_highest_and_lowest_ionisation_energies": [6.5e-16, 8.2e-16]}, "kT = 3 eV": {"value": 4.7e-15, "with_the_methods'_highest_and_lowest_ionisation_energies": [4.7e-15, 5.4e-15]}, "kT = 5 eV": {"value": 2.9e-14, "with_the_methods'_highest_and_lowest_ionisation_energies": [2.9e-14, 3.1e-14]}, "kT = 10 eV": {"value": 1.5e-13, "with_the_methods'_highest_and_lowest_ionisation_energies": [1.5e-13, 1.6e-13]}}, "on_G₀W₀'s_levels": {"G₀W₀_levels_[binding_eV,kinetic_eV,electrons,make-up]": [[9.0, 37.4, 4, "72% C 2p"], [10.2, 47.2, 2, "47% N 2p, 24% C 2p"], [12.8, 27.7, 8, "57% C 2p, 38% H 1s"], [13.2, 26.4, 6, "57% C 2p, 31% H 1s"], [13.8, 34.6, 4, "51% C 2p, 30% H 1s"], [14.0, 29.6, 2, "57% C 2p, 40% H 1s"], [14.9, 28.4, 4, "60% C 2p, 35% H 1s"], [16.8, 32.5, 4, "49% C 2p, 23% H 1s"], [17.3, 29.0, 2, "46% C 2p, 25% N 2p"], [20.6, 43.0, 2, "36% H 1s, 24% C 2s"], [20.9, 53.3, 4, "46% C 2s, 38% H 1s"], [21.4, 42.1, 2, "47% C 2s, 36% H 1s"], [23.9, 285.0, 8, "79% Ga 3d"], [24.0, 153.2, 4, "37% Ga 3d, 29% C 2s"], [24.2, 327.4, 2, "92% Ga 3d"], [29.6, 47.6, 2, "43% N 2s, 25% C 2s"], [103.3, 165.6, 6, "100% Ga 3p", "DFT's"], [154.2, 87.9, 2, "99% Ga 3s", "DFT's"], [279.4, 435.5, 12, "99% C 1s", "DFT's"], [393.7, 601.4, 2, "100% N 1s", "DFT's"]], "BEB_cross_section_Å²": {"10 eV": 0.328, "12 eV": 1.15, "15 eV": 3.55, "20 eV": 9.09, "30 eV": 17.1, "50 eV": 23.4, "70 eV": 24.7, "100 eV": 24.0, "200 eV": 19.2, "500 eV": 11.5, "1000 eV": 7.06}, "its_peak": {"eV": 74, "Å²": 24.7}, "BEB_rate_coefficient_for_Maxwellian_electrons_m³_per_s": {"kT = 2 eV": 6.7e-16, "kT = 3 eV": 5.2e-15, "kT = 5 eV": 3.3e-14, "kT = 10 eV": 1.7e-13}, "agreement": "Its first level, at 8.95 eV, is 2% above ωB97M-V's vertical ionisation energy without its spin–orbit shift. Its peak is 9% above that on Hartree–Fock's levels, and its rate at kT = 3 eV is 10% above theirs."}, "in_ωB97M-V": {"dipole_moment_D": 4.19, "mean_polarisability_Å³": 17.3}, "atoms_in_ωB97X-D3(BJ)_Å": "Ga 0.000 0.000 0.000; C 0.419 -1.796 -0.762; H -0.509 -2.390 -0.807; H 0.812 -1.754 -1.793; H 1.135 -2.369 -0.150; C -1.305 1.116 -1.016; H -1.232 2.193 -0.789; H -2.329 0.809 -0.740; H -1.220 0.993 -2.109; C -0.082 0.125 1.990; H -0.331 1.138 2.349; H -0.875 -0.547 2.358; H 0.850 -0.192 2.488; C 2.977 0.234 0.054; N 1.852 1.062 -0.404; C 1.950 1.301 -1.851; C 1.829 2.338 0.324; H 2.984 -0.711 -0.504; H 2.854 0.009 1.121; H 3.939 0.756 -0.100; H 2.899 1.807 -2.104; H 1.898 0.342 -2.383; H 1.108 1.926 -2.175; H 1.763 2.143 1.402; H 2.739 2.929 0.115; H 0.945 2.916 0.020", "run_times": ["ωB97X-D3(BJ) relaxations of a neutral species, with its vibrations, and its single points in four functionals and with spin–orbit coupling, and its ions at that structure, its Hartree–Fock orbitals and its dipole in small fields, in PySCF (26 atoms): 2,029 s on 8 vCPUs (AMD EPYC).", "ωB97X-D3(BJ) single points of a neutral and its cation, with the neutral's Hartree–Fock orbitals and G0W0 levels, in PySCF (26 atoms): 380 s on 8 vCPUs (AMD EPYC)."]}